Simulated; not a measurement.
{"formula": "YNi2In2", "space_group": "P4/nmm", "property": "electric field gradients and quadrupole couplings", "method": {"name": "r²SCAN", "program": "our DFT code", "known_error": "In our tests on 74 crystals, 83 quadrupole couplings of various elements lay typically 10% from the measured ones, and within 25% four times in five, though small ones can be far off."}, "notes": ["The gradients are for atoms at rest. Vzz is the tensor's principal value of largest size. A coupling is the size of eQVzz/h, for the isotope's tabulated quadrupole moment Q (Stone, IAEA, INDC(NDS)-0833, 2021). A site's number counts its element's sites in the structure's order.", "Spin–orbit coupling is left out, which can move the gradients at and beside In. In our tests it moved some heavy elements' by next to nothing, and Bi's in Bi₂Se₃ by over half."], "caution": "Some of these results are doubtful; see the notes after them.", "values": {"sites": {"Y": {"Vzz_1e21_V_per_m2": 1.38, "asymmetry": 0.0}, "Ni1": {"Vzz_1e21_V_per_m2": 1.11, "asymmetry": 0.0, "isotope": "61Ni", "quadrupole_coupling_size_MHz": 4.36, "highest_NQR_line_MHz": 2.18}, "Ni2": {"Vzz_1e21_V_per_m2": 0.82, "asymmetry": 0.0, "isotope": "61Ni", "quadrupole_coupling_size_MHz": 3.19, "highest_NQR_line_MHz": 1.6}, "In1": {"Vzz_1e21_V_per_m2": -1.01, "asymmetry": 0.0, "Vzz_axis": "along c", "isotope": "115In", "quadrupole_coupling_size_MHz": 18.9, "highest_NQR_line_MHz": 3.14}, "In2": {"Vzz_1e21_V_per_m2": -0.26, "asymmetry": 0.0, "Vzz_axis": "along c (towards a neighbouring Ni)", "isotope": "115In", "quadrupole_coupling_size_MHz": 4.78, "highest_NQR_line_MHz": 0.796}}}, "structure": {"origin_choice": 2, "cell": {"a": 4.411, "c": 9.913}, "sites": [["Y", "2c", 0.25, 0.25, 0.2334], ["Ni", "2a", 0.75, 0.25, 0], ["Ni", "2c", 0.25, 0.25, 0.6309], ["In", "2b", 0.75, 0.25, 0.5], ["In", "2c", 0.25, 0.25, 0.8777]], "relaxed_in": "r²SCAN", "starting_structure": "a guess, made by putting other elements into a known structure and scaling its cell"}, "ground_state": {"method": "r²SCAN", "program": "our DFT code", "energy_above_hull_meV_per_atom": 129, "magnetic_order": "none"}, "notes_on_the_results": {"notes": ["By Löwdin's projections, In1's p orbital along the axis of Vzz holds 0.88 electrons, and the two across it 0.77 each on average; In2's p orbital along the axis of Vzz holds 0.85 electrons, and the two across it 0.90 each on average. These counts move charge from anions to cations, so they compare only between sites with like neighbours, and to about 0.03 electron. In our tests an imbalance of under 0.2 electron followed the gradient poorly.", "The gradient at Ni1 and Ni2 is less sure than the known error says. In our repeats of gradients over 0.3 × 10²¹ V/m² that passed our other checks, our DFT code's and VASP's sizes differed by over a quarter at 17 of 48 sites of Ni and 12 of 44 of Ir, against 4% of all others.", "At Y, Ni1 and Ni2, a coarser mesh of k-points may change the gradient by up to a quarter, or by 0.04 × 10²¹ V/m² where it is small."]}, "run_times": {"this_property": ["Our DFT code, r²SCAN single point with electric field gradients (10 atoms, 2,028 k-points): 24 s on 16 vCPUs (AMD EPYC).", "Our DFT code, r²SCAN single point with electric field gradients (10 atoms, 968 k-points): 44 s on 4 vCPUs (AMD EPYC).", "Our DFT code, r²SCAN single point (10 atoms, 486 k-points): 42 s on 4 vCPUs (AMD EPYC).", "Together these used 12 vCPU-minutes."]}}